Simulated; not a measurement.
{"formula": "RbHSeO4", "space_group": "P1", "property": "Pockels effect", "method": {"name": "r²SCAN perturbation theory for χ⁽²⁾, the Raman tensors, the Born charges and the vibrations at Γ, in a clamped cell at 0 K and at low optical frequency", "program": "The DFT code, with our own scripts for combining those by Veithen, Gonze and Ghosez's formula", "known_error": "The error of these figures isn't known, since our tests against measurement counted no such run."}, "notes": ["The groups that contain hydrogen are held in one orientation here. In a real crystal such groups often turn or are disordered, which can average their share of the effect away.", "The remaining notes are on the crystal's structure and ground state.", "The gap in r²SCAN is typically 20 to 30% too narrow, by our tests."], "caution": "Some of these results are doubtful; see the notes after them.", "values": {"largest_r_pm_per_V": null, "largest_n3r_pm_per_V": null, "largest_n3r_over_the_permittivity_along_the_field_pm_per_V": null}, "structure": {"cell": {"a": 4.617, "b": 7.559, "c": 10.604, "alpha": 69.17, "beta": 78, "gamma": 89.4}, "sites": [["Rb", "1a", 0, 0, 0], ["Rb", "1a", 0.1477, 0.3322, 0.3402], ["Rb", "1a", 0.5763, 0.761, 0.6707], ["H", "1a", 0.1231, 0.3748, 0.6787], ["H", "1a", 0.4371, 0.3845, 0.9862], ["H", "1a", 0.7098, 0.7003, 0.356], ["Se", "1a", 0.2726, 0.8432, 0.3348], ["Se", "1a", 0.5848, 0.2514, 0.6674], ["Se", "1a", 0.8719, 0.507, 0.0056], ["O", "1a", 0.038, 0.6936, 0.8786], ["O", "1a", 0.0446, 0.7368, 0.2797], ["O", "1a", 0.1022, 0.3446, 0.0611], ["O", "1a", 0.1042, 0.9061, 0.461], ["O", "1a", 0.288, 0.3599, 0.7325], ["O", "1a", 0.4807, 0.0121, 0.2083], ["O", "1a", 0.4957, 0.6669, 0.4095], ["O", "1a", 0.5061, 0.1931, 0.5445], ["O", "1a", 0.6279, 0.069, 0.7991], ["O", "1a", 0.6509, 0.4052, 0.9317], ["O", "1a", 0.6622, 0.5526, 0.1316], ["O", "1a", 0.8641, 0.4133, 0.6079]], "relaxed_in": "r²SCAN", "starting_structure": "a measured one from the Crystallography Open Database"}, "ground_state": {"method": "r²SCAN", "program": "dft", "energy_above_hull_meV_per_atom": 0, "magnetic_order": "none"}, "notes_on_the_results": {"notes": ["This run failed a check, so its figures are only in these notes, as calculated, and aren't given as values. Most of the result comes from the ions, and a proton lies in a short hydrogen bond. Harmonic vibrations describe such a bond poorly, since they leave out the proton's zero-point motion and tunnelling.", "The electrons' response keeps r²SCAN's own gap, which is about 4.7 eV on its k-mesh, though a mesh can miss the band edges. The cell is clamped, as above its acoustic resonances, so the part that a piezoelectric strain adds is left out.", "r in pm/V, with its electrons' and its ions' parts in brackets, and x along a, y along b and z normal to both: r₁₁ = +2.03 (+0.30, +1.73), r₆₃ = +1.29 (+0.40, +0.89), r₅₂ = +1.15 (+0.39, +0.75), r₄₁ = +0.81 (+0.42, +0.39), r₆₁ = +0.79 (+0.16, +0.62), r₃₁ = −0.34 (−0.02, −0.32), and the other independent entries are smaller.", "The largest coefficient for any polarisation of the light and direction of the field is 2.63 pm/V, for light polarised at θ = 76° from z and φ = 26° from x, and a field at θ = 66° from z and φ = 14° from x. The clamped permittivity along that field is 8.16.", "Of that coefficient, taken as positive, the electrons give +0.60 pm/V and the ions +2.02. An assumed error of 0.06 eV/Å² in the force constants could change the largest r by about 0.27 pm/V.", "The electrons' refractive index n at low frequency is 1.514 for light polarised at θ = 90° from z and φ = 92° from x; 1.530 at θ = 6° from z and φ = −2° from x; 1.573 at θ = 84° from z and φ = −178° from x (x lies along a, and z is normal to a and b). A field E changes the refractive index n by −n³rE/2.", "The product n³r reaches 9.95 pm/V, for about the same light and field as r.", "The ratio of n³r to the clamped permittivity along the field reaches 1.38 pm/V, for light polarised at θ = 70° from z and φ = 28° from x, and a field at θ = 54° from z and φ = 53° from x. There n is 1.554, the clamped permittivity is 5.97, and r is 2.19 pm/V, of which the electrons give +0.64 pm/V and the ions +1.55.", "A proton lies in a short hydrogen bond, which harmonic vibrations describe poorly, so the ions' part is rough."]}, "run_times": {"this_property": ["r²SCAN DFPT Raman tensors and χ⁽²⁾ with their ground state (21 atoms, 16 k-points, 30-point k-mesh for the density and further k-points of its own for the field's response): 2.3 min on 16 vCPUs (Intel Xeon).", "r²SCAN DFPT Γ-point phonons, permittivity and Born charges with their ground state (21 atoms, 30 k-points, further k-points of its own for the field's response): 75 s on 16 vCPUs (Intel Xeon).", "Together these used 56 vCPU-minutes."]}}